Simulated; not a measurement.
{"formula": "CdAsO2F", "space_group": "P2_1/m", "property": "refractive index and optical absorption", "method": {"name": "r²SCAN by independent particles, moved to HSE06's gap, without excitons, local fields, phonons or spin–orbit coupling", "program": "dft", "known_error": "In our tests on 54 crystals with direct gaps over 1.2 eV, it missed the refractive index measured below the gap by 3% on average, while Abbe numbers were about a quarter too high, and absorption near the edge was often only half the measured."}, "notes": ["The onsets share the error of HSE06's gap. In our tests on 150 semiconductors to which it gave 1 to 4 eV, HSE06 missed the measured gap by 0.3 eV on average, and was up to about 1 eV too narrow in ionic ones.", "Coordinates of k are in the reciprocal axes of the conventional cell.", "The remaining notes are on the crystal's structure and ground state.", "The gap in r²SCAN is typically 20 to 30% too narrow, by our tests."], "structure": {"cell": {"a": 5.581, "b": 3.874, "c": 7.049, "beta": 105.86}, "sites": [["Cd", "2e", 0.2201, 0.25, 0.4485], ["As", "2e", 0.1703, 0.25, 0.9221], ["O", "2e", 0.9355, 0.25, 0.064], ["O", "2e", 0.9921, 0.25, 0.6726], ["F", "2e", 0.5695, 0.25, 0.3688]], "relaxed_in": "r²SCAN", "starting_structure": "a calculated one from the Alexandria database"}, "values": {"refractive_index_at_long_wavelengths": 1.89, "electronic_permittivity": 3.56, "refractive_index_at_589_nm": 1.93, "refractive_index_at_589_nm_by_polarisation": {"nearly perpendicular to the bc plane": 1.83, "at 8° from c": 1.93, "along b": 2.03}, "birefringence_at_long_wavelengths": 0.178, "birefringence_at_589_nm": 0.196, "abbe_number": 29, "onset_of_direct_absorption_at_1_per_μm_eV": 3.7, "onset_above_band_gap_eV": 0.26, "onset_of_direct_absorption_at_10_per_μm_eV": 5.68, "direct_absorption_at_589_nm_per_μm": 0, "efficiency_of_an_ideal_solar_cell_0.5_μm_thick_by_direct_absorption_percent": 0.6}, "ground_state": {"method": "r²SCAN", "program": "dft", "energy_above_hull_meV_per_atom": 57, "magnetic_order": "none"}, "notes_on_the_results": {"notes": ["Every transition is moved up by 0.77 eV, which makes the least direct gap 3.49 eV, as in HSE06. The band gap in HSE06 is 3.43 eV, and without phonons nothing is absorbed between the two.", "The transition across r²SCAN's least direct gap, at the zone-boundary point k = (0, 0, 0.5), is forbidden or nearly so: its Kane energy 2|p|²/m is under 0.01 eV. The first transition at that point whose mean Kane energy is 1 eV or more lies 1.71 eV higher.", "Some polarisation reaches 1 per μm at 3.62 eV, and at 4.26 eV all of them do, a spread of 0.64 eV. The first polarisation lies at 43° from c and the last along b, 90° apart.", "Up to 10 eV, the mean ε₂, smoothed by 0.1 eV, has a peak of 4.8 at 6.5 eV."]}, "run_times": {"this_property": ["HSE06 single point with band energies (10 atoms, 72 k-points, bands at 2 k-points): 20 s on 16 vCPUs (Intel Xeon).", "r²SCAN single point with independent-particle optics (10 atoms, 120 k-points, 86 bands, k·p interpolation between the k-points): 61 s on 4 vCPUs (Intel Xeon).", "r²SCAN single point with independent-particle optics (10 atoms, 120 k-points, 1 k-point for the optics, 17 empty bands): 18 s on 4 vCPUs (Intel Xeon).", "Together these used 11 vCPU-minutes."]}}